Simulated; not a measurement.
{"formula": "BaAu6Al", "space_group": "R-3m", "property": "Bader charges", "method": {"name": "r²SCAN, with Bader's analysis of the density", "program": "our DFT code", "known_error": "In our tests on over 100 crystals, our DFT code's and VASP's mean charges of an element differed by 0.01 e in the median, and by about 0.3 e at most, in perchlorates, where our DFT code's match a calculation with all the electrons."}, "notes": ["A Bader charge is not an oxidation state: in a salt it's usually smaller, and in an alloy it also counts how the atoms share the space.", "Our own script averages the atoms' charges, and gives any maximum of the density on a bond between two like atoms of a non-metal or metalloid to those atoms.", "Electrons between the atoms, as in an electride, count as an atom's unless the density has a maximum there.", "The values leave out spin–orbit coupling."], "structure": {"cell": {"a": 6.891, "c": 13.143}, "sites": [["Ba", "3a", 0, 0, 0], ["Au", "18h", 0.1341, 0.8659, 0.2312], ["Al", "3b", 0, 0, 0.5]], "relaxed_in": "r²SCAN", "starting_structure": "a calculated one from the Alexandria database"}, "values": {"mean_charges_e": {"Ba": 1.45, "Au": -0.59, "Al": 2.06}, "mean_basin_volumes_Å3": {"Ba": 25.5, "Au": 24.7, "Al": 6.4}}, "ground_state": {"method": "r²SCAN", "program": "our DFT code", "energy_above_hull_meV_per_atom": 51, "magnetic_order": "none"}, "run_times": {"this_property": ["Our DFT code, r²SCAN single point with Bader charges (8 atoms, 676 k-points): 26 s on 4 vCPUs (AMD EPYC)."]}}